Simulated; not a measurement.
{"formula": "TiPdPtZn", "space_group": "F-43m", "property": "relaxed structure and formation energy", "method": {"name": "r²SCAN", "program": "dft", "known_error": "On alloys and other crystals with few anions or none in our tests, it missed measured formation enthalpies by 0.05 eV per atom and volumes by 1.5% on average. Its competing phases and elements may have used any of our builds. Put on one zero, their energies agreed within 0.13 meV per atom in nine of ten, but about one magnetic run in fifty ended in another state."}, "notes": ["A learned potential took the relaxation's first steps, and DFT finished it. No distortion of lower symmetry was looked for, except any that an order of spins or orbitals brings, so the crystal may be unstable against one.", "The values with spin–orbit coupling rest on a further run, with no atom moved. All the others leave it out.", "The hull is built from a list of measured and predicted phases of these elements, in the same method. Most of those were relaxed by a learned potential and then loosely by DFT, which in a few left the potential's cell as it was.", "In our tests the cohesive energies of 22 transition metals missed by 0.4 eV per atom on average, and a compound carries its elements' errors in proportion.", "The states at the Fermi level are averaged over about 0.1 eV.", "Our list of phases has no other structure of this formula, so none was compared."], "values": {"formation_energy_eV_per_atom": -0.748, "energy_above_hull_meV_per_atom": 53, "cohesive_energy_eV_per_atom": 4.73, "band_gap_eV": 0.0, "states_at_fermi_level_per_eV_per_atom": 0.67, "unenhanced_sommerfeld_coefficient_mJ_per_K2_per_mol_of_atoms": 1.59, "density_g_per_cm3": 11.64, "volume_Å3_per_atom": 14.79, "magnetic_order": "none", "formation_energy_with_spin_orbit_eV_per_atom": -0.739, "band_gap_with_spin_orbit_eV": 0.0, "states_at_fermi_level_with_spin_orbit_per_eV_per_atom": 0.63, "dimensions_of_bonding": 3, "is_polar": false, "nearest_neighbours_Å": {"Pd–Zn": 2.68, "Ti–Pt": 2.68}, "neighbours": {"Ti": "4 Pt at 2.68 Å, 4 Pd at 2.68 Å and 6 Zn at 3.09 Å", "Pd": "4 Zn at 2.68 Å, 4 Ti at 2.68 Å and 6 Pt at 3.09 Å", "Pt": "4 Ti at 2.68 Å, 4 Zn at 2.68 Å and 6 Pd at 3.09 Å", "Zn": "4 Pd at 2.68 Å, 4 Pt at 2.68 Å and 6 Ti at 3.09 Å"}, "lowest_mixture_of_other_formulas": [{"formula": "PdZn", "space_group": "P4/mmm", "share_of_atoms": 0.5, "formation_energy_eV_per_atom": -0.596, "structure_is_from": "the Materials Project"}, {"formula": "TiPt", "space_group": "P2_1/m", "share_of_atoms": 0.5, "formation_energy_eV_per_atom": -1.005, "structure_is_by_analogy": true}], "energy_above_that_mixture_meV_per_atom": 53}, "structure": {"cell": {"a": 6.185}, "sites": [["Ti", "4a", 0, 0, 0], ["Pd", "4c", 0.25, 0.25, 0.25], ["Pt", "4d", 0.75, 0.75, 0.75], ["Zn", "4b", 0.5, 0.5, 0.5]], "relaxed_in": "r²SCAN", "before_relaxation": {"source": "a calculated one from the Alexandria database", "space_group": "F-43m", "cell": {"a": 6.235}, "sites": [["Ti", "4a", 0, 0, 0], ["Pd", "4c", 0.25, 0.25, 0.25], ["Pt", "4d", 0.75, 0.75, 0.75], ["Zn", "4b", 0.5, 0.5, 0.5]]}}, "notes_on_the_results": {"notes": ["The formation energy is relative to ω-Ti (lower in r²SCAN than its usual form), fcc Pd (ferromagnetic in r²SCAN, unlike the real metal; the moments lower that metal by about 10 meV per Pd atom), fcc Pt and hcp Zn.", "No lower state came from starting with parallel or opposed spins."]}, "run_times": {"relaxation_and_ground_state": ["The learned potential PET-MAD, first guess at the structure, which DFT may not use (4 atoms): 12 s on 4 vCPUs (AMD EPYC).", "r²SCAN single point, 7 runs: from 6 s (4 atoms, 8×8×8 k-mesh, light settings) to 27 s (8 atoms, 256 k-points, spin-polarised, light settings) on 4 vCPUs (Intel Xeon), summing to 84 s.", "r²SCAN relaxation, 2 runs (4 atoms): 12 s (9×9×9 k-mesh, 5 steps) and 26 s (15×15×15 k-mesh, 4 steps) on 4 vCPUs (Intel Xeon).", "r²SCAN single point with band energies (4 atoms, 9×9×9 k-mesh, bands at 132 k-points): 19 s on 4 vCPUs (Intel Xeon).", "r²SCAN single point with density of states (4 atoms, 13×13×13 k-mesh): 17 s on 4 vCPUs (Intel Xeon).", "r²SCAN+SOC single point with density of states (4 atoms, 13×13×13 k-mesh): 25 s on 16 vCPUs (Intel Xeon).", "Together these used 18 vCPU-minutes."]}}